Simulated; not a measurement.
{"formula": "V4CoPt5", "space_group": "Pmmm", "property": "altermagnetism and spin splitting", "method": {"name": "r²SCAN", "program": "dft", "known_error": "Its classing of a given order agreed with a second analysis for all 137 antiferromagnets in our tests, so it is as sure as the calculated order and structure."}, "notes": ["The values leave out spin–orbit coupling.", "The remaining notes are on the crystal's structure and ground state.", "r²SCAN puts the magnetic metals Cr, Fe and Co too low in energy beside many of their compounds, so one that has been made can seem unstable, most of all where that element is among its competing phases.", "r²SCAN can give a metal moments that are too large, or that the real one lacks, and can choose the wrong order."], "caution": "The crystal's structure or ground state is in some doubt; see the notes after the results.", "structure": {"cell": {"a": 2.702, "b": 3.846, "c": 13.533}, "sites": [["V", "2q", 0, 0, 0.1966], ["V", "2q", 0, 0, 0.3982], ["Co", "1a", 0, 0, 0], ["Pt", "1h", 0.5, 0.5, 0.5], ["Pt", "2t", 0.5, 0.5, 0.0981], ["Pt", "2t", 0.5, 0.5, 0.2992]], "relaxed_in": "r²SCAN", "starting_structure": "a calculated one from the Alexandria database"}, "values": {"is_altermagnet": false, "largest_spin_moment_within_a_sphere_μB": 1.93}, "ground_state": {"method": "r²SCAN", "program": "dft", "energy_above_hull_meV_per_atom": 58, "magnetic_order": "antiferromagnetic", "kind_of_order_is_decided_in_this_method": false}, "notes_on_the_results": {"notes": ["In the calculated order, spins are parallel out to 2.66 Å, and opposed in all of the Co–Co pairs at 2.70 Å and in all of the V1–V1 pairs at 2.70 Å. An element's sites are numbered as they come in the structure. The real crystal's pattern can be another.", "It isn't an altermagnet, since a translation takes one spin's atoms to the other's, which makes the two spins' bands the same at every k-point. None of the orders that were searched is one.", "The remaining notes are on the crystal's structure and ground state.", "The magnetic order is undecided, since the lowest states are too close to rank with confidence."]}}